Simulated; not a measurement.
{"formula": "Fe2O3", "space_group": "Pna2_1", "property": "magnetic ground state among collinear orders", "method": {"name": "r²SCAN+U (U = 2.5 eV on Fe)", "program": "dft", "known_error": "On oxides and halides with a U in our tests, it told rightly whether a magnet has a net moment or is an antiferromagnet in 158 of 184, missed measured ordered moments by 0.3 μB on average, and gave an order to 10 of 11 that really have none. Its competing phases and elements may have used one too. Put on one zero, their energies agreed within 0.13 meV per atom in nine of ten, but about one magnetic run in fifty ended in another state."}, "notes": ["The moments are spins alone, and a site's is that within a sphere whose radius is about 0.4 of its atom's shortest bond.", "A label such as Fe1 counts that element's sites, in the structure's order.", "A real form can lie above another if it is made at high pressure or temperature. DFT can also misrank two forms, as r²SCAN puts rutile above anatase, and hcp Co above bcc.", "In our tests on oxides, the gap in r²SCAN with a U missed measured ones by 0.5 eV on average, and was about as often too wide as too narrow."], "caution": "Some of these results are doubtful; see the notes after them.", "structure": {"cell": {"a": 5.096, "b": 8.803, "c": 9.523}, "sites": [["Fe", "4a", 0.185, 0.1493, 0], ["Fe", "4a", 0.1841, 0.4665, 0.2045], ["Fe", "4a", 0.1939, 0.8404, 0.1932], ["Fe", "4a", 0.1985, 0.1523, 0.4177], ["O", "4a", 0.0143, 0.0131, 0.5705], ["O", "4a", 0.0232, 0.6734, 0.0741], ["O", "4a", 0.0311, 0.3313, 0.0655], ["O", "4a", 0.1491, 0.8319, 0.8303], ["O", "4a", 0.1499, 0.5024, 0.8011], ["O", "4a", 0.152, 0.1616, 0.8045]], "relaxed_in": "r²SCAN+U (U = 2.5 eV on Fe)", "starting_structure": "a measured one from the Crystallography Open Database"}, "values": {"magnetic_order": "ferrimagnetic", "kind_of_order_is_decided_in_this_method": true, "net_moment_μB_per_formula_unit": 0.0, "site_moments_μB": {"Fe1": 3.75, "Fe2": -3.82, "Fe3": -3.9, "Fe4": 3.83, "O1": 0.03, "O2": -0.12, "O3": 0.18, "O4": 0.07, "O5": -0.09, "O6": -0.07}, "list_of_orders": [{"order": "the ground state's order (spins opposed in none of the Fe3–Fe3 pairs at 3.03 Å, none of the Fe2–Fe3 pairs at 3.06 Å, none of the Fe1–Fe1 pairs at 3.14 Å, all of the Fe3–Fe4 pairs at 3.14 Å, all at 3.53 Å, all at 4.13 Å and all of the Fe2–Fe4 pairs at 4.73 Å)", "energy_meV_per_magnetic_atom": -219}, {"order": "spins opposed in none of the Fe3–Fe3 pairs at 3.03 Å, none of the Fe2–Fe3 pairs at 3.06 Å, all of the Fe1–Fe1 pairs at 3.14 Å, all of the Fe3–Fe4 pairs at 3.14 Å, all at 3.53 Å, all at 4.13 Å and all of the Fe2–Fe4 pairs at 4.73 Å", "energy_meV_per_magnetic_atom": -207}, {"order": "spins opposed in all of the Fe3–Fe3 pairs at 3.03 Å, none of the Fe2–Fe3 pairs at 3.06 Å, all of the Fe1–Fe1 pairs at 3.14 Å, none of the Fe3–Fe4 pairs at 3.14 Å, all at 3.53 Å, all at 4.13 Å and none of the Fe2–Fe4 pairs at 4.73 Å", "energy_meV_per_magnetic_atom": -199}, {"order": "parallel spins", "energy_meV_per_magnetic_atom": 0}]}, "measured": ["Measured on Fe2O3 (Pna21): saturation moment per atom 0.09378 μB (nanostructure, 5 K, SQUID magnetometry)."], "ground_state": {"method": "r²SCAN+U", "program": "dft", "energy_above_hull_meV_per_atom": 34}, "notes_on_the_results": {"notes": ["By their coarse meshes of k-points, the list's energies can be several meV off.", "The crystal lies 34 meV per atom above another structure of this formula, a measured one (COD 2101167) in space group R-3c.", "Spins are parallel out to 3.11 Å, and opposed in all of the Fe3–Fe4 pairs at 3.15 Å and in all of the Fe2–Fe4 pairs at 3.24 Å. The pairs that O bridges at over 140° are Fe–O–Fe at 4.06 Å (165°) and 4.75 Å (168°), all opposed.", "This is the lowest state found from 91 collinear starts. The list's distances and energies, per Fe, are from rougher runs with fewer k-points, on the structure relaxed from parallel spins. With the two compared states relaxed and with the full k-points, this state lies 234 meV per Fe below parallel spins. The list leaves out further states, from −196 up.", "By our own fit to the orders' energies, the couplings compete. So a non-collinear order, which this search leaves out, is likely to be lower."]}}